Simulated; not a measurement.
{"formula": "Na3LiNiRuO6", "space_group": "C2", "property": "effective masses", "method": {"name": "r²SCAN+U without spin–orbit coupling or phonons, as the bare bands' conductivity masses, averaged over each edge's carriers at 300 K", "program": "The DFT code and BoltzTraP2 26.3.1"}, "notes": ["A carrier's mass is the harmonic mean over directions.", "The distance to the next band is the least at one k-point, among the states within 0.1 eV of the edge.", "The moments are held in their order, which a real crystal may have lost at 300 K. Another order, even of nearly the same energy, can halve or double a heavy mass.", "Values are capped at 50 mₑ. A heavier mass is only rough, and the interpolation's noise can make it far too light.", "These masses can depend strongly on the U, and with the same U two codes differed by a quarter in one of our tests. Real carriers in such a crystal may hop as small polarons, which are left out.", "The remaining notes are on the crystal's structure and ground state.", "r²SCAN+U can choose the wrong magnetic order, or give one to a crystal that really has none."], "caution": "Some of these results are doubtful; see the notes after them.", "structure": {"cell": {"a": 5.256, "b": 8.861, "c": 5.573, "beta": 109.28}, "sites": [["Na", "2a", 0, 0, 0], ["Na", "2a", 0, 0.3185, 0], ["Na", "2a", 0, 0.6638, 0], ["Li", "2b", 0, 0.1593, 0.5], ["Ni", "2b", 0, 0.8243, 0.5], ["Ru", "2b", 0, 0.4878, 0.5], ["O", "4c", 0.2089, 0.6599, 0.7008], ["O", "4c", 0.2304, 0.3375, 0.7137], ["O", "4c", 0.2553, 0.4809, 0.3074]], "relaxed_in": "r²SCAN+U (U = 2.4 eV on Ni)", "starting_structure": "a calculated one from the Open Quantum Materials Database"}, "values": {"electron_mass_mₑ": 18, "electron_masses_by_direction_mₑ": {"along b": 11, "at 9° from the normal to the ab plane": 14, "at 9° from a": "over 50"}, "electron_density_of_states_mass_mₑ": 22, "effective_density_of_conduction_states_at_300_K_per_cm3": 2.6e+21, "distance_to_the_next_conduction_band_of_its_spin_eV": 0.47, "hole_mass_mₑ": 8.7, "hole_masses_by_direction_mₑ": {"along b": 6.3, "at 3° from a": 7.1, "at 3° from the normal to the ab plane": 21}, "hole_density_of_states_mass_mₑ": 11, "effective_density_of_valence_states_at_300_K_per_cm3": 9.3e+20, "distance_to_the_next_valence_band_of_its_spin_eV": 0.0}, "ground_state": {"method": "r²SCAN+U", "program": "dft", "energy_above_hull_meV_per_atom": 12, "magnetic_order": "antiferromagnetic"}, "notes_on_the_results": {"notes": ["Electrons: 11.3 mₑ along b, 14.0 at 9° from the normal to the ab plane and 140 at 9° from a, with a harmonic mean of 18.0. Their density-of-states mass, with all bands and valleys, is 22.1 mₑ. At the edge's own wavevector, the next band of its spin lies 0.65 eV higher. Among the states within 0.1 eV of the edge, that vertical distance falls to about 0.47 eV.", "The gap of these bands, 0.86 eV, is well under HSE06's, 2.37, but HSE06 can overstate the gaps of such compounds, so either may be the nearer.", "The magnetic cell is twice as large as the crystal's primitive cell. That folds the bands, so the next band can be the same one, brought from another wavevector.", "The remaining notes are on the crystal's structure and ground state.", "The crystal has moments on Ru, which has no U, and in our tests on such compounds the gap in r²SCAN+U was typically a third of HSE06's.", "The ground state leaves out spin–orbit coupling, which is strong on Ru, and can change or remove the moments, and with them the order and any gap."], "on_the_method": {"known_error": "We have no test on magnets or on bands as narrow as its electrons' and holes', whose masses depend strongly on the functional and the U, and whose real carriers often hop as small polarons."}}, "run_times": {"this_property": ["r²SCAN+U single point with band energies, 6 runs (24 atoms, 180 k-points, spin-polarised): from 24 s (bands at 2 k-points) to 4.0 min (bands at 320 k-points) on 16 vCPUs (Intel Xeon), summing to 12 min.", "BoltzTraP2, band interpolation and Boltzmann transport (24 atoms, 8 bands, 346 irreducible k-points): 5 s on 4 vCPUs (Intel Xeon).", "Together these used 3.2 vCPU-hours."]}}